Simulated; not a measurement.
{"formula": "BaSnO2", "space_group": "P2_1/c", "property": "elastic stiffness", "method": {"name": "r²SCAN, from the stresses under strains of about 1% with the atoms relaxed, at 0 K", "program": "dft", "known_error": "In our tests of r²SCAN on semiconductors and insulators without moments, the bulk modulus was typically 6% from the measured one (167 crystals), and the shear modulus 4%, mostly too high (57)."}, "notes": ["The constants are the independent ones, in Voigt's notation, with x along a and y in the plane of a and b.", "The first three moduli are a polycrystal's, as Hill's means of Reuss's and Voigt's bounds, and they give the sound speeds and the Debye temperature. The hydrostatic bulk modulus is a single crystal's, in the limit of zero pressure. The minimum conductivity is Cahill's estimate of what vibrations alone would carry in the same solid fully disordered, at high temperature, and isn't the crystal's.", "An elastically stable crystal can still have unstable vibrations.", "The values leave out spin–orbit coupling.", "The remaining notes are on the crystal's structure and ground state.", "The gap in r²SCAN is typically 20 to 30% too narrow, by our tests."], "structure": {"cell": {"a": 5.268, "b": 11.015, "c": 5.464, "beta": 92.37}, "sites": [["Ba", "4e", 0.0149, 0.1263, 0.2418], ["Sn", "4e", 0.4893, 0.6285, 0.7556], ["O", "4e", 0.1221, 0.1288, 0.7329], ["O", "4e", 0.448, 0.6979, 0.1063]], "relaxed_in": "r²SCAN", "starting_structure": "a calculated one from the Open Quantum Materials Database"}, "values": {"bulk_modulus_GPa": 52.5, "shear_modulus_GPa": 25.4, "young_modulus_GPa": 65.7, "poisson_ratio": 0.29, "elastically_stable": true, "elastic_constants_GPa": {"C11": 86.8, "C12": 31.2, "C13": 45.3, "C22": 76.1, "C23": 39.2, "C33": 83.6, "C44": 33.1, "C55": 26.8, "C66": 26.9, "C15": -3.4, "C25": -6.7, "C35": -0.6, "C46": -2.3}, "density_g_per_cm3": 6.04, "hydrostatic_bulk_modulus_GPa": 51.8, "bulk_modulus_bounds_GPa": [51.8, 53.1], "shear_modulus_bounds_GPa": [24.8, 26.1], "universal_anisotropy_index": 0.29, "bulk_over_shear_modulus": 2.06, "young_moduli_along_x_y_z_GPa": [60.4, 54.8, 51.5], "linear_compressibilities_along_x_y_z_per_TPa": [6.15, 8.47, 4.68], "longitudinal_sound_speed_km_per_s": 3.78, "transverse_sound_speed_km_per_s": 2.05, "mean_sound_speed_km_per_s": 2.29, "debye_temperature_K": 252, "minimum_lattice_thermal_conductivity_W_per_m_K": 0.6}, "ground_state": {"method": "r²SCAN", "program": "dft", "energy_above_hull_meV_per_atom": 89, "magnetic_order": "none"}, "run_times": {"this_property": ["r²SCAN relaxation in a fixed cell for the elastic constants, 8 runs (16 atoms, 64 k-points): from 11 s to 88 s (both of those: 6 steps) on 16 vCPUs, summing to 3.4 min.", "r²SCAN relaxation in a fixed cell for the elastic constants (16 atoms, 64 k-points, 3 steps): 3 s on one H100 GPU.", "Together these used 54 vCPU-minutes and 3 s of an H100."]}}